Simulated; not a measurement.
{"formula": "ZnIrAsO6", "space_group": "P-31c", "property": "electric field gradients and quadrupole couplings", "method": {"name": "r²SCAN", "program": "dft", "known_error": "These runs use the DFT code's usual PAW data, as the ground state did."}, "notes": ["The gradients are for atoms at rest. Vzz is the tensor's principal value of largest size. A coupling is the size of eQVzz/h, for the isotope's tabulated quadrupole moment Q (Stone, IAEA, INDC(NDS)-0833, 2021).", "Spin–orbit coupling is left out, which can move the gradients at and beside Ir. In our tests it moved some heavy elements' by next to nothing, and Bi's in Bi₂Se₃ by over half.", "The gradients are those of the magnetic state, whose order, uneven filling of the orbitals or slight distortion can give a site a gradient or an asymmetry that the structure's symmetry forbids. Where it makes a site's atoms differ, the largest is given. An NQR line leaves out the hyperfine field of that order, which would split it.", "The gradient at Ir depends on how its open d shell is filled, which spin–orbit coupling, left out here, can change. In our tests on four salts of Fe with nearly degenerate d orbitals, the splittings were mostly 1.6 to 3 times too large.", "The remaining notes are on the crystal's structure and ground state.", "Without a U, r²SCAN can turn an insulating oxide or halide with moments into a metal.", "The magnetic orders were compared without spin–orbit coupling, which is strong on Ir, and can change which is lowest.", "r²SCAN can give a metal moments that are too large, or that the real one lacks, and can choose the wrong order."], "caution": "Some of these results are doubtful; see the notes after them.", "structure": {"cell": {"a": 4.982, "c": 8.78}, "sites": [["Zn", "2b", 0, 0, 0], ["Ir", "2c", "1/3", "2/3", 0.25], ["As", "2d", "2/3", "1/3", 0.25], ["O", "12i", 0.0166, 0.3628, 0.6351]], "relaxed_in": "r²SCAN", "starting_structure": "a calculated one from the Alexandria database"}, "values": {"sites": {"Zn": {"Vzz_1e21_V_per_m2": -0.59, "asymmetry": 0.0, "isotope": "67Zn", "quadrupole_coupling_size_MHz": 1.75, "highest_NQR_line_MHz": 0.526}, "Ir": {"Vzz_1e21_V_per_m2": 5.69, "asymmetry": 0.0, "Vzz_axis": "along c", "isotope": "191Ir", "quadrupole_coupling_size_MHz": 112, "highest_NQR_line_MHz": 56.1}, "As": {"Vzz_1e21_V_per_m2": 2.96, "asymmetry": 0.0, "isotope": "75As", "quadrupole_coupling_size_MHz": 22.2, "highest_NQR_line_MHz": 11.1}, "O": {"Vzz_1e21_V_per_m2": -9.95, "asymmetry": 0.45, "isotope": "17O", "quadrupole_coupling_size_MHz": 6.16, "highest_NQR_line_MHz": 1.78}}}, "ground_state": {"method": "r²SCAN", "program": "dft", "energy_above_hull_meV_per_atom": 70, "magnetic_order": "antiferromagnetic"}, "notes_on_the_results": {"notes": ["By Löwdin's projections in the DFT code, Ir's d orbitals hold 6.79 electrons, and dxy + dx²−y² − (dxz + dyz)/2 − dz² is −0.13, with z along the axis of Vzz. These counts move charge from anions to cations, so they compare only between sites with like neighbours, and to about 0.03 electron. A positive imbalance makes Vzz more positive, but uneven p orbitals, which aren't counted, often outweigh it.", "The gradient at Ir is less sure than the known error says.", "At Zn, As and O, a coarser mesh of k-points may change the gradient by up to a quarter, or by 0.04 × 10²¹ V/m² where it is small.", "The remaining notes are on the crystal's structure and ground state.", "The Ir ions lie on a symmetry axis and, by a rough count from the net moment, may have their d level partly filled, and no run started from a Jahn–Teller distortion that alternates from ion to ion. So r²SCAN could have missed a gap that needs such a distortion, or an order of the orbitals or charges.", "Spin–orbit coupling takes the ground state's density of states at the Fermi level from 0.09 to 0.12 per eV per atom.", "By the formula's charges, its Ir has four 5d electrons, and in an octahedron spin–orbit coupling usually leaves such an ion with no moment (J = 0). So the real crystal may well have no moments on Ir, and no order of them. In our tests K₂OsBr₆ and Ba₂YIrO₆ kept their moments even with the coupling, though both are really non-magnetic (Warzanowski et al., doi:10.1103/PhysRevB.108.125120, 2023; and Hammerath et al., arXiv:1707.06027, 2017)."]}, "run_times": {"this_property": ["r²SCAN single point with electric field gradients (18 atoms, 1,296 k-points, spin-polarised): 2.3 min on 16 vCPUs (Intel Xeon).", "r²SCAN single point with electric field gradients on a coarser k-mesh as a check (18 atoms, 600 k-points, spin-polarised): 2.2 min on 4 vCPUs (Intel Xeon).", "r²SCAN single point (18 atoms, 384 k-points, spin-polarised): 36 s on 16 vCPUs (AMD EPYC).", "Together these used 56 vCPU-minutes."]}}